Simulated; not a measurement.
{"kind": "a ferroelectric domain wall in a random alloy", "material": "Zn₀.₈₃₃Ca₀.₁₆₇O", "phase": "wurtzite (P6₃mc), whose non-polar parent has flat hexagonal layers. That phase is assumed, and needn't be the stable one, nor switch in practice", "condition": "on its own relaxed lattice", "wall": "180° wall on (11-20), the armchair inversion boundary", "method": "Plane-wave PAW DFT at 0 K, with no applied field and no zero-point energy, in the DFT code, whose builds are named with the runs below. The main method is r²SCAN+rVV10, on whose forces the structures were relaxed. The periodic cell has 240 sites and two walls, and is 25 Å long. It holds one random arrangement (number 1), with the guests spread evenly over the planes, and its lattice is the single domain's, relaxed in the host's shape. The wall's energy is the mean of four walls, from two cells in which the domains have changed places, so that the alloy's local preference for either domain cancels. One wall was then put at four places, 1.7 Å apart, which climbing elastic bands join, with the wall held flat, so that all the rows of atoms in one plane reverse together. A wall that moves row by row meets lower barriers. The learned potential PET-MAD proposed starts and steps. It relaxed 6 shaken copies of each single domain, 11 of each place of the wall and several starting paths for each band, and DFT tried the lowest. A copy of a single domain in which a row had reversed wasn't counted, though in a rich alloy one can be lower. The values in r²SCAN, PBEsol, LDA and HSE06 are single points on the main method's structures, stretched as each one's lattice of the pure host is, which tend to agree better than separate relaxations would. In a rich alloy the pure host's stretch leaves the other methods under stress. The DFT code's energies are on a shifted 2×2×1 k-mesh, at a cutoff of 540 eV (510 in HSE06). Its search for lower electronic states was on for each of those points, which were closed shells, without spin.", "numerical_checks": "One arrangement in a small cell is only a sample. Along one series of AlScN the wall's energy strayed from a smooth trend by up to about 20%. Barriers hold only for the cell that is named, since in AlN eight lone defects' effects on one changed by 100% of their mean size, on average, in a cell of twice the area.", "series": ["The 180° wall on (11-20), the armchair inversion boundary, in ZnO alloyed with Ca, in arrangement 1, changing the share of its Zn that is replaced", "The 180° wall on (11-20), the armchair inversion boundary, in ZnO with about 17% of its Zn replaced, in arrangement 1, changing the guests"], "lab_check": "No measured barrier or binding energy was found, nor any directly measured wall energy, so those are unchecked. The main method met five of six marks on walls' structure and gap, which were set beforehand. At GaN's (10-10) wall one domain's Ga layers lie 7.5 pm along c from the other's N layers, against a measured 8 ± 1 (7% less), and the wall expands by 4.7 pm, against 0 ± 4, which is the miss (1.7% of the planes' spacing; Labat et al., doi:10.1021/acsnano.5b03857). That plane is lower than (11-20), as is seen. The gap there is unchanged within 0.4%, where luminescence suggests a fall of 0.55% (arXiv:1607.04036). That met its mark only barely, so small changes of a gap shouldn't be trusted. In GaN with 31% Sc, the steps between facing columns are 2% larger for the metals, and 15% smaller for N, than those imaged in a film that its authors modelled at that share (arXiv:2312.08645).", "wall_energy_mJ_per_m2": {"r²SCAN+rVV10": 176, "r²SCAN": 163, "PBEsol": 157, "LDA": 180, "HSE06": 147}, "mean_barrier_of_the_three_steps_in_both_directions_mJ_per_m2": {"r²SCAN+rVV10": 111, "r²SCAN": 110, "PBEsol": 106, "LDA": 118, "HSE06": 110}, "agreement": "The methods agree on the sign of the wall's energy, and span 18% of the largest value. The methods agree on the sign of the mean barrier to one step of the wall, and span 10% of the largest value.", "frame": "The wall lies in the xy plane, with the domain A above it and B below, and a step moves it upwards, so that B grows. From the non-polar parent, A's cations are shifted against its anions towards +x, and B's towards −x, and at a 90° wall both towards +z as well. A row is a line of atoms along x.", "steps": [{"band": 1, "cations_in_the_rows_that_reverse": {"Zn": 7, "Ca": 1}, "barrier_upwards_and_downwards_eV": {"r²SCAN+rVV10": [1.056, 0.915], "r²SCAN": [1.05, 0.904], "PBEsol": [1.005, 0.869], "LDA": [1.083, 0.952], "HSE06": [1.053, 0.899]}}, {"band": 2, "cations_in_the_rows_that_reverse": {"Zn": 6, "Ca": 2}, "barrier_upwards_and_downwards_eV": {"r²SCAN+rVV10": [0.63, 0.639], "r²SCAN": [0.612, 0.63], "PBEsol": [0.589, 0.61], "LDA": [0.654, 0.657], "HSE06": [0.598, 0.628]}}, {"band": 3, "cations_in_the_rows_that_reverse": {"Zn": 7, "Ca": 1}, "barrier_upwards_and_downwards_eV": {"r²SCAN+rVV10": [0.738, 1.006], "r²SCAN": [0.749, 1.006], "PBEsol": [0.745, 0.974], "LDA": [0.785, 1.043], "HSE06": [0.778, 1.019]}}], "in_r²SCAN+rVV10": {"lattice_Å": {"a": 3.32, "c": 5.208}, "shift_between_the_domains_as_a_share_of_the_pure_host's": 0.932, "wall's_area_in_the_cell_Å2": 119.8, "pure_host's_wall_energy_mJ_per_m2": 213, "bonds_and_charges": {"about": "An ion's neighbours are the counter-ions within 1.27 times the mean of its three shortest bonds.", "in_a_single_domain": {"Zn": {"ions_by_number_of_neighbours": {"4": 100}, "shortest_mean_longest_bond_Å": [1.905, 1.978, 2.102], "least_and_most_Bader_charge": [1.24, 1.3]}, "O": {"least_and_most_Bader_charge": [-1.41, -1.29]}, "Ca": {"ions_by_number_of_neighbours": {"4": 17, "5": 3}, "shortest_mean_longest_bond_Å": [2.141, 2.219, 2.751], "least_and_most_Bader_charge": [1.51, 1.54]}}, "within_2.9_Å_of_the_walls": {"Zn": {"ions_by_number_of_neighbours": {"4": 54}, "shortest_mean_longest_bond_Å": [1.903, 1.978, 2.139], "least_and_most_Bader_charge": [1.25, 1.31]}, "O": {"least_and_most_Bader_charge": [-1.42, -1.29]}, "Ca": {"ions_by_number_of_neighbours": {"4": 5, "5": 5}, "shortest_mean_longest_bond_Å": [2.13, 2.255, 2.765], "least_and_most_Bader_charge": [1.51, 1.55]}}}}, "gap_on_the_k-mesh,_which_misses_Γ,_in_a_single_domain_and_with_the_walls_eV": {"r²SCAN+rVV10": [2.24, 2.24], "HSE06": [3.46, 3.45]}, "structure_in_r²SCAN+rVV10": {"about": "The atoms within 2.9 Å of the plane where the domains were joined, in Å.", "cell": [[10.417, 0.0, 0.0], [0.0, 11.5, 0.0], [-0.037, 2.956, 25.01]], "atoms": ["Zn -0.396 4.708 -2.551", "Zn 2.118 6.630 -2.496", "O 0.131 6.613 -2.520", "O 2.629 4.692 -2.525", "Zn -0.455 10.452 -2.516", "Zn 2.117 0.869 -2.511", "O 0.142 0.843 -2.553", "O 2.646 10.491 -2.526", "Ca 4.874 4.707 -2.528", "Zn 7.500 6.634 -2.449", "O 5.548 6.748 -2.286", "O 8.011 4.733 -2.597", "Ca 4.866 10.487 -2.659", "Zn 7.509 0.917 -2.632", "O 5.563 1.030 -2.751", "O 7.950 10.452 -2.482", "Zn -0.305 1.829 -0.904", "Zn 2.084 3.752 -0.874", "O 0.072 3.749 -0.887", "O 2.583 1.847 -0.850", "Zn -0.253 7.624 -0.881", "Zn 2.186 9.471 -0.937", "O 0.152 9.520 -0.920", "O 2.630 7.574 -0.857", "Ca 4.855 1.859 -0.888", "Zn 7.631 3.788 -0.882", "O 5.653 3.827 -0.729", "O 8.082 1.898 -1.046", "Zn 4.692 7.630 -0.809", "Zn 7.405 9.371 -0.890", "O 5.380 9.422 -0.828", "O 8.137 7.578 -0.884", "Zn 0.229 10.441 0.817", "Zn 2.726 0.789 0.852", "O -0.144 0.882 0.875", "O 2.255 10.398 0.813", "Zn 0.063 4.691 0.867", "Zn 2.642 6.611 0.897", "O -0.165 6.639 0.845", "O 2.170 4.706 0.855", "Zn 5.371 10.323 0.887", "Ca 7.999 0.860 0.885", "O 4.782 0.647 0.895", "O 7.393 10.296 0.832", "Ca 5.682 4.963 1.096", "Zn 8.242 6.650 0.841", "O 4.618 6.840 0.944", "O 7.962 4.692 0.897", "Zn 0.309 7.548 2.526", "Zn 2.835 9.520 2.466", "O -0.468 9.331 2.259", "O 2.279 7.600 2.599", "Zn 0.375 1.870 2.529", "Zn 2.738 3.799 2.491", "O -0.255 3.743 2.571", "O 2.394 1.804 2.554", "Zn 5.313 7.679 2.520", "Zn 7.986 9.366 2.383", "O 4.831 9.556 2.606", "O 7.298 7.539 2.288", "Ca 5.138 1.748 2.744", "Zn 8.185 3.662 2.617", "O 4.672 3.863 2.664", "O 7.362 1.905 2.688"]}, "run_times": ["r²SCAN+rVV10 relaxation of the unit cell, with starts or steps proposed by the learned potential PET-MAD, and its Berry phases (4 atoms): 22 s on 8 vCPUs (AMD EPYC).", "r²SCAN+rVV10 relaxations and elastic bands of a clean wall in the DFT code, with starts or steps proposed by the learned potential PET-MAD (60 atoms): 844 s on 8 vCPUs (AMD EPYC).", "r²SCAN+rVV10 single points, with a search for lower electronic states (60 atoms): 84 s on 8 vCPUs (AMD EPYC).", "r²SCAN+rVV10 relaxations of the alloy's two single domains, in the DFT code, with starts or steps proposed by the learned potential PET-MAD (240 atoms): 1,926 s on 16 vCPUs (Intel Xeon).", "r²SCAN+rVV10 relaxations of the alloy with the wall at one place, in the DFT code, with starts or steps proposed by the learned potential PET-MAD, 5 runs (240 atoms): 273 to 615 s each on 16 vCPUs (AMD EPYC, Intel Xeon).", "r²SCAN+rVV10 elastic bands of one step of the wall, in the DFT code, with starts or steps proposed by the learned potential PET-MAD, 3 runs (240 atoms): 1,801 to 7,002 s each on 16 vCPUs (Intel Xeon).", "r²SCAN+rVV10 elastic band in the DFT code, repeated with more images, with starts or steps proposed by the learned potential PET-MAD (240 atoms): 5,962 s on 16 vCPUs (Intel Xeon).", "r²SCAN+rVV10 single points, with a search for lower electronic states (240 atoms): 1,796 s on 16 vCPUs (Intel Xeon).", "r²SCAN relaxation of the unit cell, with starts or steps proposed by the learned potential PET-MAD, and its Berry phases (4 atoms): 23 s on 8 vCPUs (AMD EPYC).", "r²SCAN single points, with a search for lower electronic states (240 atoms): 1,169 s on 16 vCPUs (Intel Xeon).", "PBEsol relaxation of the unit cell, with starts or steps proposed by the learned potential PET-MAD, and its Berry phases (4 atoms): 19 s on 8 vCPUs (AMD EPYC).", "PBEsol single points, with a search for lower electronic states (240 atoms): 690 s on 16 vCPUs (AMD EPYC).", "LDA relaxation of the unit cell, with starts or steps proposed by the learned potential PET-MAD, and its Berry phases (4 atoms): 22 s on 8 vCPUs (AMD EPYC).", "LDA single points, with a search for lower electronic states (240 atoms): 996 s on 16 vCPUs (Intel Xeon).", "HSE06 relaxation of the unit cell, with starts or steps proposed by the learned potential PET-MAD (4 atoms): 25 s on 8 vCPUs (AMD EPYC).", "HSE06 single points, with a search for lower electronic states (240 atoms): 292 s on one H100."]}